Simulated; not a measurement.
{"material": "amorphous Ge₃₀Sb₁₅Se₃₇Te₁₈", "family": "infrared chalcogenide glasses", "design": {"base": "Se", "second": "Ge", "second_percent": 30, "third": "Sb", "third_percent": 15, "fourth": "Te", "fourth_percent": 18}, "nominal_atomic_percent": {"Ge": 30.0, "Sb": 15.0, "Se": 37.0, "Te": 18.0}, "method": "One cell of this glass, which learned potentials quenched from the melt and DFT then relaxed. One cell's values scatter about the glass's. The melts were cooled under a load, which was chosen to bring six trial glasses near their measured densities. So fast a quench leaves more disorder than a real glass has, and the composition may really crystallise or unmix. VASP then calculated the cells in r²SCAN+rVV10 at one k-point, without spin. A cell counts as relaxed if no force is over 0.15 eV/Å. A learned potential proposes how the ions follow a strain or a field, and directions in which it slides are pinned. That can leave one cell's modulus a fifth too high. The moduli are Voigt's averages, an upper bound. Neighbours are counted within 0.4 Å of the sum of their covalent radii but not across four-membered rings, and their means are over the atoms. The mean bond length averages each kind of bond's median. The formation energy is from the elements' crystals and molecules, whose runs had their own cutoff and k-meshes, with no correction. The electrons' responses are plain r²SCAN's. The spectrum is of independent electrons on a finer mesh, with the empty bands raised by HSE06's shift. Tauc's line is fitted where α is 100,000 to 400,000 per cm. The index is at 1550 nm, from that spectrum alone. The index leaves out the defects' absorption, below the Tauc gap or under 0.25 eV in r²SCAN. A nearly gapless cell's index can be a fifth from the others'.", "check_against_measurements": {"summary": "Against measurements on chalcogenide films and glasses, this method's mean error, and its root-mean-square error in a change, were: density 3% low and 4% (32 cases, and 1 with no value); Young's modulus 14% low and 20% (32 cases); index 7% high and 11% (18 cases); dielectric constant κ 4% high and 24% (8 cases, and 2 with no value); Tauc gap 22% low and 29% (27 cases). Over amorphous materials of all sorts, they were 1% high and 2% for 50 bond lengths, and 1% high and 13% for 53 coordination numbers. Between like materials the Tauc gap did no better than predicting no change. There were too few cases to judge dielectric constant κ. No formation energy or thermal conductivity was compared.", "properties": {"density": {"bar": "met", "least_change_taken_as_resolved": "10%"}, "Young's modulus": {"bar": "missed, with an error in a change of 20%, against a bar of 13% and 44% for predicting no change", "least_change_taken_as_resolved": "22%"}, "refractive index": {"bar": "missed, with an error in a change of 11%, against a bar of 3.5% and 22% for predicting no change", "least_change_taken_as_resolved": "13%"}, "mean bond length": {"bar": "missed, with an error in a change of 2.7% among films, against a bar of 2% and 22% for predicting no change", "least_change_taken_as_resolved": "4%"}, "mean coordination number": {"bar": "missed, with an error in a change of 13% (15% among films), against a bar of 10% and 69% for predicting no change", "least_change_taken_as_resolved": "17%"}}, "failed": {"Tauc gap, between like materials": "an error in a change of 29%, against a bar of 9% and 24% for predicting no change"}}, "atoms_in_the_cell": {"Ge": 31, "Sb": 16, "Se": 38, "Te": 18}, "density_g_per_cm3": 5.014, "youngs_modulus_gpa": 23.863, "mean_coordination": 2.757, "mean_bond_length_angstrom": 2.589, "formation_energy_ev_per_atom": -0.08, "bulk_modulus_gpa": 18.49, "shear_modulus_gpa": 9.286, "failures": [], "structure_from_the_learned_potential": {"cubic_cell_side_angstrom": 14.603, "positions_angstrom": {"Ge": [[6.34, 13.635, 10.752], [9.562, 8.793, 10.949], [4.914, 13.871, 13.852], [12.834, 13.402, 13.311], [5.186, 13.032, 8.562], [0.471, 4.117, 13.101], [6.875, 5.659, 8.113], [7.97, 8.276, 2.251], [3.273, 0.039, 8.167], [10.589, 3.92, 1.201], [0.993, 7.246, 14.409], [12.548, 9.822, 8.373], [13.422, 4.051, 8.619], [6.776, 14.369, 5.715], [4.581, 7.458, 1.015], [11.564, 13.311, 2.048], [6.197, 8.8, 5.772], [13.511, 11.248, 4.141], [4.111, 5.402, 11.513], [0.141, 12.519, 9.751], [0.016, 1.119, 6.7], [11.285, 6.305, 10.562], [13.31, 9.459, 5.885], [4.769, 0.715, 2.781], [5.646, 6.652, 4.666], [13.407, 1.902, 0.367], [14.524, 10.624, 1.002], [12.437, 1.802, 5.472], [1.979, 3.335, 9.281], [10.576, 11.82, 10.43], [3.783, 2.57, 7.548]], "Sb": [[13.226, 5.183, 2.829], [8.741, 2.889, 6.139], [12.089, 8.565, 11.769], [2.473, 9.993, 7.312], [2.899, 11.906, 11.879], [5.854, 3.18, 2.896], [3.266, 7.918, 11.031], [6.301, 8.393, 8.58], [10.323, 13.21, 5.996], [2.026, 3.012, 3.271], [9.91, 0.579, 12.918], [7.442, 2.15, 0.679], [10.533, 9.471, 14.128], [4.772, 3.239, 0.217], [10.054, 7.318, 6.205], [2.407, 8.683, 3.505]], "Se": [[1.719, 2.727, 5.959], [5.633, 11.959, 12.453], [5.995, 4.732, 6.031], [12.152, 10.814, 2.171], [12.564, 4.074, 6.382], [11.934, 7.986, 4.569], [13.792, 13.941, 0.871], [2.419, 0.68, 2.246], [14.495, 1.843, 9.102], [8.659, 4.368, 14.577], [8.349, 9.741, 12.75], [6.98, 12.413, 7.05], [14.065, 2.568, 2.915], [9.06, 4.561, 8.094], [6.878, 1.518, 7.338], [2.624, 13.332, 14.105], [12.034, 4.018, 10.59], [4.358, 10.915, 9.216], [1.733, 5.075, 0.505], [0.823, 8.27, 5.672], [0.792, 5.386, 8.792], [14.17, 8.15, 1.464], [14.061, 11.754, 12.222], [3.34, 6.302, 4.213], [12.406, 0.82, 12.105], [7.02, 6.119, 2.75], [8.911, 6.473, 10.726], [1.044, 11.491, 3.164], [11.057, 1.586, 1.136], [5.82, 8.144, 11.358], [9.946, 7.536, 1.152], [12.642, 13.496, 4.603], [5.987, 13.745, 1.365], [12.48, 5.051, 0.311], [10.749, 4.606, 3.479], [10.529, 12.836, 13.883], [4.559, 14.249, 4.9], [2.577, 3.434, 11.713]], "Te": [[5.752, 4.079, 9.922], [5.843, 1.13, 12.233], [1.322, 13.392, 6.82], [0.474, 9.727, 9.461], [10.674, 1.081, 7.43], [4.382, 10.384, 4.74], [2.514, 14.456, 10.704], [6.202, 9.596, 0.944], [8.935, 14.022, 10.338], [9.173, 10.142, 8.747], [0.228, 6.604, 12.035], [2.921, 8.963, 13.999], [8.456, 9.495, 4.57], [3.631, 7.401, 7.96], [5.684, 5.694, 13.647], [12.269, 12.803, 8.55], [8.637, 14.376, 3.92], [12.186, 6.997, 8.161]]}}, "structure_relaxed_by_dft": {"cubic_cell_side_angstrom": 14.651, "positions_angstrom": {"Ge": [[6.994, 12.895, 11.015], [9.576, 9.005, 11.036], [4.808, 13.579, 13.977], [12.664, 13.484, 13.336], [5.527, 13.101, 8.876], [0.43, 4.044, 13.221], [6.745, 5.595, 8.014], [8.197, 8.203, 2.379], [3.521, 14.601, 8.335], [10.598, 3.852, 1.308], [1.077, 7.154, 14.596], [11.951, 9.846, 7.999], [13.496, 4.027, 8.749], [6.712, 14.415, 5.704], [4.854, 7.034, 1.052], [11.47, 13.249, 2.027], [6.353, 9.024, 5.81], [13.516, 11.329, 4.145], [4.061, 5.147, 11.391], [0.093, 12.813, 9.749], [0.03, 1.145, 6.721], [11.38, 6.488, 10.504], [13.448, 9.45, 5.858], [4.636, 0.713, 2.761], [5.8, 6.855, 4.659], [13.332, 1.81, 0.265], [14.524, 10.607, 0.992], [12.564, 1.968, 5.437], [2.015, 3.227, 9.301], [10.791, 12.253, 10.26], [3.917, 2.494, 7.651]], "Sb": [[13.318, 5.152, 2.81], [8.525, 2.968, 5.906], [12.136, 8.665, 11.883], [2.557, 10.268, 7.583], [2.822, 11.793, 11.954], [5.628, 3.209, 2.721], [3.222, 7.749, 11.123], [6.283, 8.275, 8.716], [10.315, 13.332, 5.926], [1.988, 3.029, 3.368], [9.781, 0.718, 12.811], [7.472, 2.017, 0.817], [10.512, 9.521, 14.212], [4.857, 2.888, 14.607], [10.295, 8.198, 6.316], [2.488, 9.125, 3.509]], "Se": [[1.738, 2.746, 6.012], [5.284, 11.48, 12.944], [5.582, 4.874, 6.029], [12.192, 10.755, 2.166], [12.619, 4.171, 6.551], [12.133, 7.961, 4.49], [13.658, 13.913, 0.858], [2.292, 0.708, 2.281], [14.54, 1.83, 9.171], [8.633, 4.282, 0.12], [8.27, 9.603, 12.922], [6.954, 12.421, 6.962], [14.106, 2.583, 2.956], [8.979, 4.722, 7.788], [6.908, 1.489, 7.362], [2.45, 13.412, 14.107], [12.025, 4.167, 10.65], [4.463, 10.974, 9.412], [1.717, 4.946, 0.569], [1.028, 8.469, 5.652], [0.831, 5.326, 8.937], [14.296, 8.119, 1.564], [13.888, 11.887, 12.206], [3.647, 6.684, 3.597], [12.463, 0.972, 12.303], [7.505, 6.061, 3.17], [8.996, 6.7, 10.537], [0.974, 11.675, 3.09], [11.063, 1.538, 1.267], [5.797, 7.966, 11.391], [10.148, 7.537, 1.186], [12.559, 13.647, 4.402], [5.817, 13.677, 1.489], [12.458, 4.973, 0.307], [10.828, 4.671, 3.538], [10.331, 12.98, 13.75], [4.458, 14.487, 4.962], [2.544, 3.243, 11.758]], "Te": [[5.747, 3.86, 9.777], [6.175, 0.468, 12.301], [1.424, 13.536, 6.953], [0.47, 10.095, 9.541], [10.573, 1.247, 7.168], [4.512, 10.635, 4.835], [2.642, 14.404, 10.806], [6.248, 9.37, 1.206], [9.173, 14.471, 10.187], [9.014, 10.55, 9.013], [0.205, 6.568, 12.221], [3.135, 8.69, 14.252], [8.57, 9.849, 4.439], [3.59, 7.563, 7.994], [5.747, 5.287, 13.403], [12.353, 12.997, 8.177], [8.503, 14.551, 3.852], [12.508, 7.131, 8.246]]}}, "run_times": ["melt and quench on a learned NEP in LAMMPS, and an anneal on PET-MAD-S 1.6, 6 runs (97 to 103 atoms): 1,098 to 1,188 s each on 4 vCPUs (AMD EPYC).", "r²SCAN+rVV10 relaxation in VASP, 6 runs (97 to 103 atoms): 519 to 1,189 s each on 16 vCPUs (AMD EPYC).", "r²SCAN response to a field in VASP, 4 runs (97 to 103 atoms): 1,110 to 5,992 s each on 16 vCPUs (AMD EPYC).", "r²SCAN+rVV10 force constants in VASP, 4 runs (97 to 103 atoms): 527 to 1,047 s each on 16 vCPUs (AMD EPYC, Intel Xeon).", "r²SCAN+rVV10 elastic constants in VASP, 5 runs (97 to 103 atoms): 610 to 1,090 s each on 16 vCPUs (AMD EPYC, Intel Xeon).", "HSE06 levels in VASP, 4 runs (97 to 103 atoms): 160 to 300 s each on 16 vCPUs (AMD EPYC, Intel Xeon).", "r²SCAN optical spectrum in VASP, 4 runs (97 to 103 atoms): 339 to 609 s each on 16 vCPUs (AMD EPYC).", "r²SCAN+rVV10 elastic constants in VASP, with no result: 1,395 s on 16 vCPUs (AMD EPYC)."]}